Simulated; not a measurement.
{"formula": "RaNiO2", "space_group": "Cmcm", "property": "relaxed structure and formation energy", "method": {"name": "r²SCAN+U (U = 2.4 eV on Ni)", "program": "dft", "known_error": "On oxides and halides with a U in our tests, it missed measured formation enthalpies by 0.03 eV per atom and volumes by 1% on average."}, "notes": ["DFT took every step of the relaxation. No distortion of lower symmetry was looked for, except any that an order of spins or orbitals brings, so the crystal may be unstable against one.", "The values with spin–orbit coupling rest on a further run, with no atom moved. All the others leave it out.", "The hull is built from a list of measured and predicted phases of these elements, in the same method. Most of those were relaxed by a learned potential and then loosely by DFT, which in a few left the potential's cell as it was.", "The energies of the metals with a U, and of O₂, F₂ and Cl₂, each have a shift that is fitted to measured formation enthalpies.", "The formation energy is relative to bcc Ra, Ni's fitted energy and O₂'s fitted energy.", "Our list of phases has no other structure of this formula, so none was compared.", "Nearly all the compounds of Ra from which the hull is built are copies of like elements' compounds, so a missing competing phase is likelier than usual.", "Radium has no stable isotope, so this crystal is radioactive.", "In a compound of low-spin Fe, Co or Ni without moments, the gap in r²SCAN+U can be too wide as well as too narrow."], "values": {"formation_energy_eV_per_atom": -1.918, "energy_above_hull_meV_per_atom": 0, "band_gap_eV": 1.81, "gap_is_direct": true, "least_direct_gap_eV": 1.81, "density_g_per_cm3": 7.87, "volume_Å3_per_atom": 16.72, "magnetic_order": "none", "formation_energy_with_spin_orbit_eV_per_atom": -1.919, "band_gap_with_spin_orbit_eV": 1.8, "least_direct_gap_with_spin_orbit_eV": 1.8, "dimensions_of_bonding": 3, "is_polar": false, "nearest_neighbours_Å": {"Ni–O": 1.89, "Ra–O": 2.77}, "neighbours": {"Ra": "8 O (2 at 2.77, 2 at 2.86 and 4 at 3.01 Å)", "Ni": "4 O at 1.89 Å and 2 Ni at 2.40 Å [NiO₄ square, angles 84 to 96°]", "O": "2 Ni at 1.89 Å (79° apart) and 4 Ra (1 at 2.77, 1 at 2.86 and 2 at 3.01 Å)"}, "shortest_distances_of_other_pairs_Å": {"Ra–Ni": 3.48, "Ra–Ra": 3.82}, "lowest_mixture_of_other_formulas": [{"formula": "NiO", "space_group": "Fm-3m", "share_of_atoms": 0.5, "formation_energy_eV_per_atom": -1.234, "structure_is_from": "the Materials Project"}, {"formula": "RaO", "space_group": "Fm-3m", "share_of_atoms": 0.5, "formation_energy_eV_per_atom": -2.601, "structure_is_by_analogy": true}], "energy_above_that_mixture_meV_per_atom": -1}, "structure": {"cell": {"a": 5.831, "b": 9.571, "c": 4.792}, "sites": [["Ra", "4c", 0, 0.3447, 0.25], ["Ni", "4a", 0, 0, 0], ["O", "8g", 0.2157, 0.0767, 0.25]], "relaxed_in": "r²SCAN+U (U = 2.4 eV on Ni)", "before_relaxation": {"source": "a guess, made by putting other elements into another crystal's structure, with its cell estimated from like compounds, by learned potentials and a fit to DFT's volumes", "space_group": "Cmcm", "cell": {"a": 5.826, "b": 9.441, "c": 4.895}, "sites": [["Ra", "4c", 0, 0.3456, 0.25], ["Ni", "4a", 0, 0, 0], ["O", "8g", 0.2185, 0.0801, 0.25]]}}, "notes_on_the_results": {"notes": ["Through its 8 O, Ra shares faces with 2 Ra, edges with 6 Ra and 6 Ni, and corners with 4 Ra and 4 Ni. Through its 4 O, Ni shares edges with 6 Ra and 2 Ni, and corners with 4 Ra.", "The relaxed crystal is itself among the listed phases, one built by analogy with a form of BaNiO₂.", "No lower state came from starting with parallel or opposed spins.", "Occupations of the d shells' natural orbitals, out of 1 for each spin, with U = 2.4 eV on Ni: Ni, 1.00, 0.99 × 2, 0.91, 0.39 in both spins.", "The band gap is direct, at Γ."]}, "run_times": {"relaxation_and_ground_state": ["r²SCAN+U single point, 13 runs: from 6 s (8 atoms, 48 k-points, light settings) to 3.0 min (16 atoms, 64 k-points, spin-polarised, light settings) on 4 vCPUs (Intel Xeon), summing to 15 min.", "r²SCAN+U single point (16 atoms, 96 k-points, spin-polarised, light settings): 21 s on 16 vCPUs (AMD EPYC).", "r²SCAN+U relaxation (8 atoms, 72 k-points, 8 steps): 67 s on 4 vCPUs (Intel Xeon).", "r²SCAN+U single point with band energies, 3 runs (8 atoms, 288 k-points): from 20 s (bands at 13 k-points) to 24 s (bands at 9 k-points) on 4 vCPUs (Intel Xeon), summing to 67 s.", "r²SCAN+U+SOC single point with band energies (8 atoms, 48 k-points, bands at 12 k-points): 61 s on 4 vCPUs (Intel Xeon).", "Together these used 77 vCPU-minutes."]}}